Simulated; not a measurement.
{"formula": "MgTlSb", "space_group": "Pnma", "property": "refractive index and optical absorption", "method": {"name": "r²SCAN+rVV10 by independent particles, moved to HSE06's gap, without excitons, local fields, phonons or spin–orbit coupling", "program": "dft", "known_error": "In our tests on 54 crystals with direct gaps over 1.2 eV, it missed the refractive index measured below the gap by 3% on average, while Abbe numbers were about a quarter too high, and absorption near the edge was often only half the measured."}, "notes": ["If p, d or f levels of Tl and Sb form a band edge, spin–orbit coupling mixes them, which can brighten a weak or forbidden transition, though not one that parity forbids.", "The onsets share the error of HSE06's gap. In our tests on 56 compounds of Tl, Pb or Bi, HSE06 without spin–orbit coupling missed the measured gap by 0.5 eV on average, and was usually too wide.", "Coordinates of k are in the reciprocal axes of the conventional cell.", "The remaining notes are on the crystal's structure and ground state.", "Without spin–orbit coupling, a narrow gap in r²SCAN+rVV10 of a compound of Sb, Te, Hg or Tl can be too wide as well as too narrow.", "With spin–orbit coupling a gap in r²SCAN+rVV10 is usually too narrow, so it needn't be nearer the real one than the gap without."], "caution": "Some of these results are doubtful; see the notes after them.", "values": {"refractive_index_at_long_wavelengths": 4.44, "electronic_permittivity": 19.7, "refractive_index_at_589_nm": 5.74, "refractive_index_at_589_nm_by_polarisation": {"along a": 5.79, "along b": 5.49, "along c": 5.94}, "birefringence_at_long_wavelengths": 0.285, "birefringence_at_589_nm": 0.451, "abbe_number": null, "onset_of_direct_absorption_at_1_per_μm_eV": 1.14, "onset_above_band_gap_eV": 0.53, "onset_of_direct_absorption_at_10_per_μm_eV": 1.51, "direct_absorption_at_589_nm_per_μm": 80, "efficiency_of_an_ideal_solar_cell_0.5_μm_thick_by_direct_absorption_percent": 13.3}, "structure": {"cell": {"a": 8.918, "b": 4.811, "c": 7.897}, "sites": [["Mg", "4c", 0.1373, 0.25, 0.0731], ["Tl", "4c", 0.0239, 0.25, 0.6477], ["Sb", "4c", 0.313, 0.25, 0.3763]], "relaxed_in": "r²SCAN+rVV10", "starting_structure": "a calculated one from the Open Quantum Materials Database"}, "ground_state": {"method": "r²SCAN+rVV10", "program": "dft", "energy_above_hull_meV_per_atom": 0, "magnetic_order": "none"}, "notes_on_the_results": {"notes": ["Every transition is moved up by 0.05 eV, which makes the least direct gap 0.94 eV, as in HSE06. The band gap in HSE06 is 0.61 eV, and without phonons nothing is absorbed between the two.", "The transition across r²SCAN+rVV10's least direct gap, at a point near k = (0, 0.41, 0.3), is weak: its Kane energy 2|p|²/m is 0.03 eV, as a mean over polarisations (0.09 along a, 0.00 along b and 0.00 along c). The first transition at that point whose mean Kane energy is 1 eV or more lies 0.55 eV higher.", "The polarisations' onsets lie close together: their spread, from where one reaches 1 per μm to where all do, is 0.05 eV.", "Up to 8 eV, the mean ε₂, smoothed by 0.1 eV, has a peak of 36 at 2.1 eV.", "Light of 589 nm lies above the direct gap, so the index there is the real part of a complex one, which we haven't tested and which can change fast with the wavelength. The mean index doesn't rise from 656 nm to 486, where it is 5.82 and 4.25, so it has no Abbe number.", "Sunlight (AM1.5G) offers 61.8 mA/cm² above the band gap of 0.61 eV, of which a film 500 nm thick on a mirror, with no reflection at its front, absorbs 43.5 by direct transitions. With only the radiative loss of a perfect absorber with that gap, a film's efficiency would be 13.3%. With so indirect a gap a real film also absorbs with a phonon's help, as silicon does, and could be far more efficient.", "Spin–orbit coupling, which is left out, narrows the least direct gap by 0.13 eV, and may move the onsets by as much. A solar cell's efficiency could be far from this one."]}, "run_times": {"this_property": ["HSE06 single point with band energies (12 atoms, 54 k-points, bands at 11 k-points): 37 s on 16 vCPUs (Intel Xeon).", "r²SCAN+rVV10 single point with independent-particle optics (12 atoms, 108 k-points, 137 bands, k·p interpolation between the k-points): 72 s on 4 vCPUs (Intel Xeon).", "r²SCAN+rVV10 single point with independent-particle optics (12 atoms, 108 k-points, 1 k-point for the optics, 19 empty bands): 40 s on 4 vCPUs (Intel Xeon).", "Together these used 17 vCPU-minutes."]}}